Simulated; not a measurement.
{"formula": "Sr3BiAs", "space_group": "Pmmn", "property": "band gap under pressure", "method": {"name": "r²SCAN+rVV10, from cells of slightly less and more volume with the shape and atoms relaxed, at 0 K", "program": "dft", "known_error": "In our tests of r²SCAN on nine mostly stiff crystals without moments, the gap's dE/d ln V was on average 1.0 eV from the measured one and its dE/dP 7 meV per GPa, though a soft crystal's error per GPa can be many times that."}, "notes": ["The slopes leave out spin–orbit coupling, which can change them.", "The remaining notes are on the crystal's structure and ground state.", "Without spin–orbit coupling, the gap in r²SCAN+rVV10 of a compound of Pb, Bi or Po can be far wider than the real one, as it is in PbTe and Bi₂Te₃.", "With spin–orbit coupling a gap in r²SCAN+rVV10 is usually too narrow, so it needn't be nearer the real one than the gap without."], "caution": "Some of these results are doubtful; see the notes after them.", "values": {"gap_slope_with_pressure_meV_per_GPa": null, "gap_slope_with_log_volume_eV": null, "least_direct_gap_slope_with_log_volume_eV": null, "hydrostatic_bulk_modulus_GPa": 34.3}, "structure": {"origin_choice": 2, "cell": {"a": 4.816, "b": 7.645, "c": 9.748}, "sites": [["Sr", "2a", 0.25, 0.25, 0.0714], ["Sr", "4e", 0.25, 0.012, 0.6596], ["Bi", "2b", 0.25, 0.75, 0.1524], ["As", "2a", 0.25, 0.25, 0.3938]], "relaxed_in": "r²SCAN+rVV10", "starting_structure": "a guess, made by putting other elements into another crystal's structure, and relaxing or resizing it with learned potentials"}, "ground_state": {"method": "r²SCAN+rVV10", "program": "dft", "energy_above_hull_meV_per_atom": 0, "band_gap_eV": 1.07, "band_gap_with_spin_orbit_eV": 0.78, "magnetic_order": "none"}, "notes_on_the_results": {"notes": ["With 2% less and more volume (steps of 0.02 in ln V), and the shape and atoms relaxed, the pressure changes by +0.71 and −0.66 GPa, which is a bulk modulus of 34.3 GPa. Each 1% of volume changes a by 0.23%, b by 0.42% and c by 0.35%.", "The r²SCAN+rVV10 gap changes by −20 meV when squeezed and by +5 meV when stretched. Those make no single slope. The squeezed side alone gives a dE/d ln V of 1.00 eV and the stretched side 0.27, and neither counts as a result.", "The least direct gap changes by −15 meV when squeezed and by 0 meV when stretched. Those make no single slope. The squeezed side alone gives a dE/d ln V of 0.73 eV and the stretched side 0.00, and neither counts as a result.", "The remaining notes are on the crystal's structure and ground state.", "Learned potentials relaxed some other structures of this formula and put them higher, and DFT didn't calculate them, so one may still be lower."]}, "run_times": {"this_property": ["r²SCAN+rVV10 relaxation in a fixed cell, 6 runs (10 atoms, 108 k-points): from 12 s to 16 s (both of those: 2 steps) on 16 vCPUs (AMD EPYC), summing to 87 s.", "r²SCAN+rVV10 single point with band energies, 3 runs (10 atoms, 45 k-points, bands at 28 k-points): 21 to 25 s each on 4 vCPUs (AMD EPYC), summing to 69 s.", "Together these used 28 vCPU-minutes."]}}